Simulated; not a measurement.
{"step": "SiCl3* → SiCl2* + Cl*", "face": "PtSi(011)", "about": "Part of a network of reactions for the thermal atomic layer deposition of PtSi on itself. The slab was cut from the crystal at rev-vdW-DF2's lattice (a = 5.657, b = 3.626, c = 5.967 Å), and is 8.2 Å thick, with its lowest 50% of atoms held and Si outermost. In rev-vdW-DF2 it had the lowest surface energy of 37 endings of 9 low-index faces that aren't polar, each in its smallest cell, at chemical potentials midway between those of the film's equilibria with its two neighbouring solids. In rev-vdW-DF2's tests of this slab with Cl, CO and an adatom, a finer k-mesh than the energies' moved an energy of adsorption by up to 0.02 eV (1.4%), and more held layers by 0.11 eV (9.7%), where the percentages are of those energies' mean size.", "method": "Plane-wave PAW DFT in our DFT code. rev-vdW-DF2 made the structures and vibrations, from starts that learned potentials proposed, and r²SCAN+rVV10, optB88-vdW and RPBE are single points on those structures. optB88-vdW is close kin to rev-vdW-DF2, so their agreement shows little, and RPBE has no dispersion, so it binds large fragments too weakly. A star marks what is adsorbed. Each fragment is alone in its cell on a clean face, where a film that grows is crowded and rough. Energies are electronic, with no zero-point energy unless they say so. The slab is Pt48Si48, with its lowest 48 atoms held, in a cell of 1.58 nm² by 25 Å, with a dipole correction. Its k-mesh is 2×2 shifted for structures and 2×2 shifted for energies, which are extrapolated from a Gaussian smearing of 0.2 eV. Each energy had a search for lower electronic states. rev-vdW-DF2's also tested for a magnet, and the other methods have spin only where it found one. Wavenumbers are with the slab held still, so by the reduced mass the stretch of a bond to one of its atoms is too low, by up to about half where that atom is much the lighter. Reactants and products are each at their lowest found, and apart, from runs that aren't among those timed here. Atoms count as bonded within 1.22 times the sum of their covalent radii plus 0.1 Å, and hollows of different stacking aren't told apart.", "search": "The learned potential PET-MAD began 18 scans and 40 guesses with the bonds half made, and refined the lowest, which it also tried at 24 other places. Another learned potential climbed from 32 copies of the lowest tops. DFT tried 3 of the lowest paths, and a lower one may exist. Moves between sites and conformers are taken to be faster than the step. One calculator jumped between all these structures, which is the likely cause of any warning on its trajectory's energy.", "known_errors": ["Against 15 barriers of small molecules on Ru, Rh, Ir and NiAl, derived from measurements (three are those of functionals that match molecular beams, one of them RPBE), the mean absolute error was 0.41 eV (46% of the mean size) in rev-vdW-DF2, 0.50 (55%) in r²SCAN+rVV10, 0.35 (39%) in optB88-vdW and 0.16 (18%) in RPBE. On average rev-vdW-DF2 put the 7 from the gas 0.56 eV (77%) too low, the 5 splittings on the surface 0.29 eV (31%) too low and the 3 recombinations 0.28 eV (22%) too high. In rev-vdW-DF2, 29 differences between them of over 0.2 eV (0.87 on average) were 58% off, and 86% had the right sign. So rev-vdW-DF2 missed our pass mark (0.2 eV and 25%, with differences under 50% off and 85% right in sign). RPBE met it. Trends between faces are barely tested. No measured case had a halogen, a precursor or a large ligand, or was on Mo or a silicide.", "A random 162 steps were searched again on PET-MAD alone, about three times as hard and from another seed. In rev-vdW-DF2 its top was over 0.1 eV lower (about 14% of a typical barrier) in 24, and that much higher in 11. Only 10 of the lower ones were converged saddles that lead to the products, and those were at most 0.5 eV lower.", "As a test of the program alone, VASP made r²SCAN+rVV10 single points on the same structures for 1099 steps of smaller fragments without spin. Its barriers differed from our DFT code's by a mean 0.004 eV (0.6% of their mean size), and by at most 0.03."], "outcome": "The top is a saddle that was converged on DFT's forces, with a negative curvature along its mode. DFT relaxations from its two sides gave the structures before and after it. Those could stop at 0.05 eV/Å, so either may be a shelf and no true minimum.", "top_above_the_reactants_eV": {"rev-vdW-DF2": 0.37, "r²SCAN+rVV10": 0.48, "optB88-vdW": 0.41, "RPBE": 0.7, "range": "0.33 eV, 67% of their mean size (0.11 eV without RPBE)"}, "reaction_energy_eV": {"rev-vdW-DF2": -0.36, "r²SCAN+rVV10": -0.33, "optB88-vdW": -0.31, "RPBE": -0.18, "range": "0.18 eV, 61% of their mean size (0.05 eV without RPBE)", "signs": "agree"}, "rates": {"about": "By transition-state theory, at kT/h over the highest in free energy of the top and the two sides, with no tunnelling, diffusion or count of equivalent paths. Where two fragments meet, a constant is per site, and is to be multiplied by both coverages. The adsorbate's atoms vibrate harmonically on a rigid slab, with imaginary modes and those under 50 cm⁻¹ raised to that, which understates the entropy of what is loosely bound.", "°C": [200, 300, 400], "forward": {"rev-vdW-DF2_zero_point_change_to_the_top_eV": -0.03, "rev-vdW-DF2_prefactor_over_the_top_at_300_°C_per_s": "3.3e+12", "log10_rate_constant_per_s": {"rev-vdW-DF2": [8.9, 9.5, 10.0], "r²SCAN+rVV10": [7.6, 8.5, 9.1], "optB88-vdW": [8.4, 9.1, 9.6], "RPBE": [5.3, 6.6, 7.5], "range": [3.6, 2.9, 2.5], "range_without_RPBE": [1.3, 1.0, 0.9]}}, "backward": {"rev-vdW-DF2_zero_point_change_to_the_top_eV": -0.01, "rev-vdW-DF2_prefactor_over_the_top_at_300_°C_per_s": "3.2e+12", "log10_rate_constant_per_s": {"rev-vdW-DF2": [4.9, 6.2, 7.2], "r²SCAN+rVV10": [4.0, 5.5, 6.5], "optB88-vdW": [4.9, 6.2, 7.2], "RPBE": [3.2, 4.8, 6.0], "range": [1.7, 1.4, 1.2], "range_without_RPBE": [0.9, 0.7, 0.7]}}}, "in_rev-vdW-DF2": {"apart": {"SiCl3*": "Si to 1 Si", "Cl*": "Cl to 1 Si", "SiCl2*": "Si to 2 Pt and 1 Si"}, "along_the_path": {"before": {"eV_against_the_top_on_the_structures_mesh": -0.03, "parting_Si2–Cl4_Å": 2.4, "bonded": "Si to 1 Pt; Cl to 1 Si"}, "top": {"eV_against_the_top_on_the_structures_mesh": 0.0, "parting_Si2–Cl4_Å": 2.69, "bonded": "Si to 1 Pt; Cl to 1 Si"}, "after": {"eV_against_the_top_on_the_structures_mesh": -0.59, "parting_Si2–Cl4_Å": 4.05, "bonded": "Si to 1 Pt and 1 Si; Cl to 1 Si"}}, "at_the_top": {"bonds_to_the_slab_Å": {"Si2–Pt(s)": [2.36], "Cl4–Si(s)": [2.17]}, "own_bonds_Å": {"Cl1–Si2": 2.07, "Si2–Cl3": 2.07, "Si2–Cl4": 2.69}, "bader_charge_e": -0.29, "bader_charges_e": {"Cl1": -0.72, "Si2": 1.83, "Cl3": -0.71, "Cl4": -0.68}, "work_function_eV": {"clean": 5.07, "with_it": 5.09}, "d_band_centre_of_the_bonded_atoms_when_clean_eV": -3.52, "largest_move_of_a_slab_atom_Å": 0.23, "wavenumbers_cm-1": "86i 45 63 68 106 121 126 147 231 281 510 516", "structure_Å": "Cl1 0.00 0.00 2.38; Si2 -1.66 -0.87 1.49; Cl3 -2.99 -1.12 3.06; Cl4 -0.59 -3.31 1.84; Pt(s) -2.40 -0.63 -0.74; Si(s) 0.07 -3.81 -0.16"}}, "run_times": ["a search for a fragment's poses with the learned potential PET-MAD (100 atoms): 474 s on 16 vCPUs (Intel Xeon).", "a search for a step's saddles with the learned potential PET-MAD (100 atoms): 1,164 s on 16 vCPUs (AMD EPYC).", "rev-vdW-DF2 search for a saddle and its ends in our DFT code, with the learned potential PET-MAD choosing the steps (100 atoms): 1,505 s on 16 vCPUs (Intel Xeon).", "rev-vdW-DF2 relaxation of a slab in our DFT code (96 atoms): 43 s on 16 vCPUs (AMD EPYC).", "rev-vdW-DF2 single point on a slab in our DFT code, with a search for lower electronic states, 3 runs (96 to 100 atoms): 25 to 295 s each on 16 vCPUs (AMD EPYC).", "r²SCAN+rVV10 single point on a slab in our DFT code, with a search for lower electronic states, 2 runs (96 to 100 atoms): 137 to 160 s each on 16 vCPUs (AMD EPYC).", "optB88-vdW single point on a slab in our DFT code, with a search for lower electronic states, 2 runs (96 to 100 atoms): 42 to 91 s each on 16 vCPUs (AMD EPYC, Intel Xeon).", "RPBE single point on a slab in our DFT code, with a search for lower electronic states, 2 runs (96 to 100 atoms): 25 to 54 s each on 16 vCPUs (AMD EPYC, Intel Xeon).", "searches for saddles and their ends with a learned potential, and not DFT (100 atoms): 6 s on one shared H100.", "rev-vdW-DF2 force constants of an adsorbate by finite differences in our DFT code (100 atoms): 2,058 s on 16 vCPUs (Intel Xeon)."]}